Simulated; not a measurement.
{"formula": "Sc4SnGe2", "space_group": "I-42d", "property": "orbital make-up of the electronic states", "method": {"name": "r²SCAN, with Löwdin's projections of the states", "program": "our DFT code", "known_error": "In our tests on 61 crystals, our DFT code and VASP agreed within 0.05 eV on a centre and 1 point on a share nine times in ten, but another choice of orbitals often changes a share by 10 to 60% of itself, and typically moves a centre by 0.1 eV, or by 0.3 for an early metal's d and 0.7 for a metal's p."}, "notes": ["Our DFT code projects the states on free atoms' orbitals, made orthogonal by Löwdin's method, and our own script averages over energy, so counts and shares are approximate.", "A shell's centre is the mean energy of the middle 80% of its filled states, over all its element's atoms, and its marks are the means around their 10% and 90% points. Its count includes its share of the bonds, so a formally empty shell has one too.", "Energies are from the Fermi level, and states are counted down to −17 eV. A shell may have gaps between its marks, so its centre is a mean and needn't be a level. Weight in a distant band can pull a mark far out, and the centre too.", "Densities of states are of both spins, and are converged to about 5%, except beside narrow peaks and in dips. Those at the Fermi level are averaged over about 0.1 eV, so beside a steep edge they take in its tail.", "The rest of the states lies in shells that aren't named, such as most elements' outer s, or in no orbital, as between the atoms. Most metals' empty p shells aren't projected on, so their neighbours' counts and shares take in part of that weight.", "The d shell of Sc is wide enough to take in part of the neighbours' states, so its weight in the filled states and at the Fermi level can be too high.", "These states are calculated without spin–orbit coupling, which would split Sn 5p."], "caution": "Some of these results are doubtful; see the notes after them.", "structure": {"cell": {"a": 8.465, "c": 8.351}, "sites": [["Sc", "16e", 0.0709, 0.1745, 0.3133], ["Sn", "4a", 0, 0, 0], ["Ge", "8d", 0.3706, 0.25, 0.125]], "relaxed_in": "r²SCAN", "starting_structure": "a calculated one from the Alexandria database"}, "values": {"filled_shells": {"Sc 3d": {"electrons_per_atom": 1.8, "centre_eV": -1.94, "lower_mark_eV": -5.8, "upper_mark_eV": -0.7}, "Sn 5s": {"electrons_per_atom": 1.4, "centre_eV": -7.73, "lower_mark_eV": -8.6, "upper_mark_eV": -5.8}, "Sn 5p": {"electrons_per_atom": 3.3, "centre_eV": -2.31, "lower_mark_eV": -4.1, "upper_mark_eV": -0.9}, "Ge 4s": {"electrons_per_atom": 1.5, "centre_eV": -8.59, "lower_mark_eV": -9.4, "upper_mark_eV": -6.5}, "Ge 4p": {"electrons_per_atom": 3.4, "centre_eV": -2.38, "lower_mark_eV": -4.0, "upper_mark_eV": -1.1}}, "states_at_the_fermi_level_per_eV_per_atom": 0.16, "mean_states_per_eV_per_atom_in_ranges_from_the_fermi_level": {"−1.5 to 0 eV": 0.58, "−0.3 to 0 eV": 0.072, "0 to 0.3 eV": 1.01, "0 to 1.5 eV": 0.84}, "shares_at_the_fermi_level_percent": {"Sc 3d": 89, "Ge 4p": 2, "Sn 5p": 2, "the rest": 7}, "states_at_the_fermi_level_per_eV_per_atom_of_its_element": {"Sc 3d": 0.25, "Sn 5s": 0.001, "Sn 5p": 0.019, "Ge 4s": 0.001, "Ge 4p": 0.012}}, "ground_state": {"method": "r²SCAN", "program": "our DFT code", "energy_above_hull_meV_per_atom": 29, "magnetic_order": "none"}, "notes_on_the_results": {"notes": ["Averaged over about 0.1 eV, the curve that gives the ranges' means has 0.324 at its own Fermi level, so the figures at the Fermi level depend much on how the states are smeared and sampled.", "Within 1.5 eV of the Fermi level the density of states, per eV and atom and averaged over about 0.1 eV, is highest (1.30) at +0.25 eV. It stays above half of that from +0.08 to +0.88 eV. Within 1.5 eV of the Fermi level it is lowest (0.067) at −0.15 eV."]}, "run_times": {"this_property": ["Our DFT code, r²SCAN single point with density of states (14 atoms, 6×6×6 k-mesh, 11×11×11 k-mesh for the density of states): 54 s on 16 vCPUs (AMD EPYC)."]}}